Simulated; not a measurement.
{"formula": "RuSbS", "space_group": "P2_1/c", "property": "point defect", "of": {"defect": "F on S's site"}, "method": {"name": "HSE06 supercell at one k-point, with the atoms held where r²SCAN left them after a search in PBEsol, and corrected for its size", "program": "VASP 6.6.1, with our DFT code for the band gap and the permittivities, and pydefect 0.10.1 for the correction"}, "notes": ["Charges from +1 to −1 were calculated, in a supercell of 72 atoms whose images lie 11.7 Å apart. There, at one mean-value k-point, away from Γ, VASP relaxed eleven defect structures with PBEsol, and then, with r²SCAN, the best at each charge that the defect held. A relaxation stops, often at its first step in the second functional, once it is predicted to gain under 4 meV more in the first or 8 meV in the second, and that gain is counted. One that runs out of steps may have up to 50 meV left. The size correction (after Kumagai and Oba) uses a static permittivity of 26 to 28 by axis.", "VASP then ran HSE06 on three of the defect's structures and on the perfect cell, with the atoms held. Those are the states that were stable in r²SCAN or might become so, and the hybrid hasn't tested any other charge. The valence-band top is the perfect cell's highest level, moved by r²SCAN's step from its k-point to the true top, and the gap of 1.5 eV is HSE06's by our DFT code. These values leave out spin–orbit coupling, which hardly changes the ground state's gap.", "Only the nearest neighbours are listed, so longer bonds may be left out."], "caution": "The crystal's structure or ground state is in some doubt; see the notes after the results.", "values": {"host_band_gap_eV": 1.54, "stable_charges": [1, 0, -1], "transition_levels": [{"charges": "+1/0", "above_valence_band_eV": 0.4, "below_conduction_band_eV": 1.14}, {"charges": "0/-1", "above_valence_band_eV": 0.74, "below_conduction_band_eV": 0.81}]}, "structure": {"cell": {"a": 6.221, "b": 6.158, "c": 6.232, "beta": 111.59}, "sites": [["Ru", "4e", 0.204, 0.0124, 0.1974], ["Sb", "4e", 0.3506, 0.6287, 0.1291], ["S", "4e", 0.1471, 0.1321, 0.8204]], "relaxed_in": "r²SCAN", "starting_structure": "a calculated one from the Materials Project"}, "ground_state": {"method": "r²SCAN", "program": "our DFT code", "energy_above_hull_meV_per_atom": 0, "magnetic_order": "none"}, "repeats": [{"of": "the study of a defect in HSE06", "report": ["Our DFT code repeated one HSE06 run for each charge that counts, on the structure that was picked from VASP's runs, with its own PAW files. Counting from the valence-band top, it has (+1/0) at 0.42 eV (0.40 eV); (0/−1) at 0.75 eV (0.74 eV). VASP's values are in brackets. The gap, the step from the supercell's k-point to the true valence-band top and the permittivity weren't repeated. Our DFT code's orbitals weren't examined, so VASP's runs decide which states count."], "run_times": {"this_calculation": ["Our DFT code, HSE06 single point, 4 runs (72 atoms, 1 k-point): from 2.6 min (charged cell) to 6.0 min (spin-polarised) on 16 vCPUs (Intel Xeon), summing to 14 min.", "pydefect, finite-size charge corrections, 2 runs: 2 s each on 4 vCPUs (AMD EPYC).", "Our DFT code, r²SCAN single point with band energies (12 atoms, 96 k-points, bands at 26 k-points): 31 s on 4 vCPUs (Intel Xeon).", "Together these used 3.8 vCPU-hours."]}}], "notes_on_the_results": {"notes": ["As the Fermi level rises through the gap, the defect's charge goes from +1 to 0, then −1. (+1/0) lies 0.40 eV above the valence-band top and 1.14 eV below the conduction-band bottom. (0/−1) lies 0.74 eV above the valence-band top and 0.81 eV below the conduction-band bottom.", "Counting from the valence-band top, the study from r²SCAN's energies, in the same gap, has (+1/0) at 0.61 eV; (0/−1) at 0.89 eV.", "At a charge of +1, it has 3 Ru at 2.20 to 2.65 Å and 1 Sb at 2.61 Å, where S had 3 Ru at 2.32 to 2.39 Å and 1 Sb at 2.59 Å. At a charge of 0, with one unpaired electron and 73% of the atoms' spin on two Ru, it has 1 Sb at 2.26 Å and 3 Ru at 2.43 to 2.65 Å, where S had 3 Ru at 2.32 to 2.39 Å and 1 Sb at 2.59 Å, and lies 0.3 Å off the site. At a charge of −1, it has 1 Sb at 2.13 Å and 1 Ru at 2.49 Å, where S had 3 Ru at 2.32 to 2.39 Å and 1 Sb at 2.59 Å (of which 2 Ru are now 2.72 to 2.86 Å away), and lies 0.4 Å off the site.", "The remaining notes are on the crystal's structure and ground state.", "Without spin–orbit coupling, a narrow gap in r²SCAN of a compound of Sb, Te, Hg or Tl can be too wide as well as too narrow."], "on_the_method": {"known_error": "Twenty donors' levels were 0.13 eV from measured ones on average, but the eight deeper than 0.1 eV were 0.3 off and the worst 1.2."}}, "run_times": {"this_property": ["Our DFT code, r²SCAN single point (12 atoms, 40 k-points): 8 s on 4 vCPUs (Intel Xeon).", "Our DFT code, HSE06 single point with band energies (12 atoms, 72 k-points, bands at 6 k-points): 2.6 min on 16 vCPUs (Intel Xeon).", "Our DFT code, r²SCAN single point with band energies (12 atoms, 96 k-points, bands at 4 k-points): 9 s on 4 vCPUs (Intel Xeon).", "Our DFT code, r²SCAN DFPT Γ-point phonons, permittivity and Born charges with their ground state (12 atoms, 5×5×5 k-mesh, further k-points of its own for the field's response): 84 s on 16 vCPUs (AMD EPYC).", "pydefect, finite-size charge corrections, 12 runs: 2 to 3 s each on 4 vCPUs, summing to 27 s.", "Its runs, timed or not, include those on the perfect crystal, and the semilocal search for the defect's structures."]}}